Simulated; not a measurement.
{"formula": "W2CrAl", "space_group": "Immm", "property": "magnetic ground state among collinear orders", "method": {"name": "r²SCAN", "program": "dft", "known_error": "On metals of V to Ni other than oxides and halides in our tests, it told rightly whether a magnet has a net moment or is an antiferromagnet in 82 of 96, made strong magnets' net moments 14% too large on average, and gave moments to 13 of 22 that have no magnetic order. Its competing phases and elements may have used any of our builds. Put on one zero, their energies agreed within 0.13 meV per atom in nine of ten, but about one magnetic run in fifty ended in another state."}, "notes": ["The moments are spins alone, and a site's is that within a sphere whose radius is about 0.4 of its atom's shortest bond.", "The values with spin–orbit coupling rest on a further run, with no atom moved and the spins started along c. All the others leave it out.", "r²SCAN puts the magnetic metals Cr, Fe and Co too low in energy beside many of their compounds, so one that has been made can seem unstable, most of all where that element is among its competing phases.", "Plain r²SCAN's moments in the antiferromagnetic metals that we tested were about right where the measured ones are large, but 1 to 2 μB too high where those are about 2 μB or less. Plain r²SCAN also gives moments, small or large, to many metals that have no magnetic order."], "caution": "Some of these results are doubtful; see the notes after them.", "values": {"magnetic_order": "antiferromagnetic", "kind_of_order_is_decided_in_this_method": true, "net_moment_μB_per_formula_unit": 0.0, "site_moments_μB": {"W": [0.35, -0.35], "Cr": [1.86, -1.86]}, "with_spin_orbit": {"sizes_of_spin_moments_μB": {"W": 0.34, "Cr": 1.86}}, "without_it_on_the_same_k_points": {"sizes_of_spin_moments_μB": {"W": 0.35, "Cr": 1.86}}, "list_of_orders": [{"order": "the ground state's order (spins opposed in none of the Cr–Cr pairs at 3.12 Å, none at 4.32 Å and all at 5.08 Å)", "energy_meV_per_magnetic_atom": -100}, {"order": "parallel spins (1.4 μB on Cr)", "energy_meV_per_magnetic_atom": 0}, {"order": "spins opposed in half of the Cr–Cr pairs at 3.12 Å, none at 4.32 Å and 3/4 at 5.08 Å", "energy_meV_per_magnetic_atom": 47}, {"order": "spins opposed in all of the Cr–Cr pairs at 3.12 Å, all at 4.32 Å and half at 5.08 Å (1.3 μB on Cr)", "energy_meV_per_magnetic_atom": 53}]}, "structure": {"cell": {"a": 3.144, "b": 4.322, "c": 8.655}, "sites": [["W", "4i", 0, 0, 0.2412], ["Cr", "2b", 0, 0.5, 0.5], ["Al", "2d", 0.5, 0, 0.5]], "relaxed_in": "r²SCAN", "starting_structure": "a calculated one from the Alexandria database"}, "ground_state": {"method": "r²SCAN", "program": "dft", "energy_above_hull_meV_per_atom": 104}, "notes_on_the_results": {"notes": ["By their coarse meshes of k-points, the list's energies can be several meV off.", "Spins are parallel out to 4.32 Å, and opposed in all of the Cr–Cr pairs at 5.09 Å and in none at 5.34 Å. The spins form alternating (001) layers, 4.3 Å apart.", "This is the lowest state found from 13 collinear starts. The list's distances and energies, per Cr, are from rougher runs with fewer k-points, on the structure relaxed from parallel spins. With the two compared states relaxed and with the full k-points, this state lies 108 meV per Cr below parallel spins. The list leaves out further states, from +59 up."]}}